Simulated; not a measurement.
{"formula": "LiLuCu2As2", "space_group": "P-3m1", "property": "Bader charges", "method": {"name": "r²SCAN, with Bader's analysis of the density", "program": "our DFT code", "known_error": "In our tests on over 100 crystals, our DFT code's and VASP's mean charges of an element differed by 0.01 e in the median, and by about 0.3 e at most, in perchlorates, where our DFT code's match a calculation with all the electrons."}, "notes": ["A Bader charge is not an oxidation state: in a salt it's usually smaller, and in an alloy it also counts how the atoms share the space.", "Our own script averages the atoms' charges, and gives any maximum of the density on a bond between two like atoms of a non-metal or metalloid to those atoms.", "Electrons between the atoms, as in an electride, count as an atom's unless the density has a maximum there."], "structure": {"cell": {"a": 4.077, "c": 6.641}, "sites": [["Li", "1a", 0, 0, 0], ["Lu", "1b", 0, 0, 0.5], ["Cu", "2d", "1/3", "2/3", 0.1709], ["As", "2d", "1/3", "2/3", 0.7533]], "relaxed_in": "r²SCAN", "starting_structure": "a calculated one, made by putting other elements into a structure from the Materials Project or the Crystallography Open Database and relaxing it with the learned potential PET-OMat"}, "values": {"mean_charges_e": {"Li": 0.86, "Lu": 1.76, "Cu": -0.01, "As": -1.3}, "mean_basin_volumes_Å3": {"Li": 3.3, "Lu": 14.6, "Cu": 14.5, "As": 24.3}}, "ground_state": {"method": "r²SCAN", "program": "our DFT code", "energy_above_hull_meV_per_atom": 28, "magnetic_order": "none"}, "run_times": {"this_property": ["Our DFT code, r²SCAN single point with Bader charges (6 atoms, 1,125 k-points): 44 s on 4 vCPUs (Intel Xeon)."]}}